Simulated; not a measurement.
{"formula": "Y2RhAuGa4", "space_group": "Amm2", "property": "relaxed structure and formation energy", "method": {"name": "r²SCAN", "program": "our DFT code", "known_error": "On alloys and other crystals with few anions or none in our tests, it missed measured formation enthalpies by 0.05 eV per atom and volumes by 1.5% on average. Its competing phases and elements may have used any of our builds. Put on one zero, their energies agreed within 0.13 meV per atom in nine of ten, but about one magnetic run in fifty ended in another state."}, "notes": ["A learned potential took the relaxation's first steps, and DFT finished it. No distortion of lower symmetry was looked for, except any that an order of spins or orbitals brings, so the crystal may be unstable against one.", "The values with spin–orbit coupling rest on a further run, with no atom moved. All the others leave it out. In our tests on six compounds, our DFT code and VASP differed by 0.01 eV per atom on average in the coupling's effect on the formation energy.", "The hull is built from a list of measured and predicted phases of these elements, in the same method. Most of those were relaxed by a learned potential and then loosely by DFT, which in a few left the potential's cell as it was.", "In our tests the cohesive energies of 22 transition metals missed by 0.4 eV per atom on average, and a compound carries its elements' errors in proportion.", "The states at the Fermi level are averaged over about 0.1 eV.", "A label such as Y1 counts that element's sites, in the structure's order.", "The formation energy is relative to hcp Y (ferromagnetic in r²SCAN, unlike the real metal; the moments lower that metal by about 40 meV per Y atom), fcc Rh, fcc Au and α-Ga.", "Our list of phases has no other structure of this formula, so none was compared."], "values": {"formation_energy_eV_per_atom": -0.804, "energy_above_hull_meV_per_atom": 44, "cohesive_energy_eV_per_atom": 4.36, "band_gap_eV": 0.0, "states_at_fermi_level_per_eV_per_atom": 0.37, "unenhanced_sommerfeld_coefficient_mJ_per_K2_per_mol_of_atoms": 0.87, "density_g_per_cm3": 8.48, "volume_Å3_per_atom": 18.53, "magnetic_order": "none", "formation_energy_with_spin_orbit_eV_per_atom": -0.815, "band_gap_with_spin_orbit_eV": 0.0, "states_at_fermi_level_with_spin_orbit_per_eV_per_atom": 0.37, "dimensions_of_bonding": 3, "is_polar": true, "nearest_neighbours_Å": {"Ga–Ga": 2.54, "Rh–Ga": 2.61, "Au–Ga": 2.68, "Y–Rh": 2.91, "Y–Au": 2.96}, "neighbours": {"Y1": "3 Rh (1 at 2.91 and 2 at 3.08 Å) and 10 Ga (4 at 2.99, 2 at 3.19 and 4 at 3.33 Å)", "Y2": "3 Au (1 at 2.96 and 2 at 3.05 Å) and 10 Ga (4 at 3.04, 2 at 3.17 and 4 at 3.39 Å)", "Rh": "6 Ga (2 at 2.61 and 4 at 2.64 Å) and 3 Y (1 at 2.91 and 2 at 3.08 Å)", "Au": "6 Ga at 2.68 Å and 3 Y (1 at 2.96 and 2 at 3.05 Å)", "Ga1": "2 Ga at 2.54 and 2.71 Å, 2 Rh at 2.64 Å, 1 Au at 2.68 Å and 5 Y (2 at 3.04, 1 at 3.19 and 2 at 3.33 Å)", "Ga2": "1 Rh at 2.61 Å, 2 Au at 2.68 Å, 2 Ga at 2.70 and 2.71 Å and 5 Y (2 at 2.99, 1 at 3.17 and 2 at 3.39 Å) [2 more Ga at 3.37 Å]"}, "shortest_distances_of_other_pairs_Å": {"Y–Y": 3.76}, "lowest_mixture_of_other_formulas": [{"formula": "YAuGa", "space_group": "Imm2", "share_of_atoms": 0.375, "formation_energy_eV_per_atom": -0.921, "structure_is_by_analogy": true}, {"formula": "Y2Rh3Ga9", "space_group": "Cmcm", "share_of_atoms": 0.292, "formation_energy_eV_per_atom": -0.766, "structure_is_from": "the Materials Project"}, {"formula": "Y2Rh3Ga5", "space_group": "Ibam", "share_of_atoms": 0.208, "formation_energy_eV_per_atom": -0.876, "structure_is_from": "OQMD"}, {"formula": "YGa2", "space_group": "P6/mmm", "share_of_atoms": 0.125, "formation_energy_eV_per_atom": -0.773, "structure_is_from": "the Materials Project"}], "energy_above_that_mixture_meV_per_atom": 44}, "structure": {"cell": {"a": 6.661, "b": 4.382, "c": 10.156}, "sites": [["Y", "2a", 0, 0, 0], ["Y", "2b", 0.5, 0, 0.172], ["Rh", "2a", 0, 0, 0.2868], ["Au", "2b", 0.5, 0, 0.8808], ["Ga", "4c", 0.1905, 0, 0.7122], ["Ga", "4c", 0.2977, 0, 0.4543]], "relaxed_in": "r²SCAN", "before_relaxation": {"source": "a calculated one from the Open Quantum Materials Database", "space_group": "Amm2", "cell": {"a": 6.745, "b": 4.378, "c": 10.254}, "sites": [["Y", "2a", 0, 0, 0], ["Y", "2b", 0.5, 0, 0.1656], ["Rh", "2a", 0, 0, 0.2855], ["Au", "2b", 0.5, 0, 0.8753], ["Ga", "4c", 0.1908, 0, 0.71], ["Ga", "4c", 0.2963, 0, 0.4504]]}}, "notes_on_the_results": {"notes": ["No lower state came from starting with parallel or opposed spins."]}, "run_times": {"relaxation_and_ground_state": ["The learned potential PET-MAD, first guess at the structure, which DFT may not use (8 atoms): 16 s on 4 vCPUs (AMD EPYC).", "Our DFT code, r²SCAN single point, 8 runs (8 atoms): from 12 s (320 k-points, light settings) to 23 s (240 k-points, spin-polarised, light settings) on 4 vCPUs, summing to 2.5 min.", "Our DFT code, r²SCAN single point, 4 runs (16 atoms, spin-polarised, light settings): from 16 s (120 k-points) to 26 s (160 k-points) on 16 vCPUs (AMD EPYC), summing to 84 s.", "Our DFT code, r²SCAN relaxation, 2 runs (8 atoms): 10 s (300 k-points, 5 steps) and 12 s (600 k-points, 3 steps) on 16 vCPUs (AMD EPYC).", "Our DFT code, r²SCAN single point with band energies (8 atoms, 288 k-points, bands at 262 k-points): 13 s on 16 vCPUs (AMD EPYC).", "Our DFT code, r²SCAN single point with density of states (8 atoms, 144 k-points, 1,152-point k-mesh for the density of states): 17 s on 16 vCPUs (AMD EPYC).", "Our DFT code, r²SCAN+SOC single point with density of states (8 atoms, 144 k-points, 1,152-point k-mesh for the density of states): 31 s on 16 vCPUs (AMD EPYC).", "Together these used 56 vCPU-minutes."]}}